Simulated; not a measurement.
{"formula": "Ag6InCl12", "space_group": "R-3", "property": "Bader charges", "method": {"name": "r²SCAN+rVV10, with Bader's analysis of the density", "program": "our DFT code", "known_error": "In our tests on over 100 crystals, our DFT code's and VASP's mean charges of an element differed by 0.01 e in the median, and by about 0.3 e at most, in perchlorates, where our DFT code's match a calculation with all the electrons."}, "notes": ["Sites are numbered by element in the order of the structure's list, and are given only where an element's atoms differ by 0.05 e or more.", "A Bader charge is not an oxidation state: in a salt it's usually smaller, and in an alloy it also counts how the atoms share the space.", "Our own script averages the atoms' charges, and gives any maximum of the density on a bond between two like atoms of a non-metal or metalloid to those atoms.", "Electrons between the atoms, as in an electride, count as an atom's unless the density has a maximum there."], "caution": "The crystal's structure or ground state is in some doubt; see the notes after the results.", "structure": {"cell": {"a": 11.254, "c": 12.15}, "sites": [["Ag", "18f", 0.0157, 0.2576, 0.6417], ["In", "3a", 0, 0, 0], ["Cl", "18f", 0.0086, 0.1868, 0.3739], ["Cl", "18f", 0.001, 0.1824, 0.8793]], "relaxed_in": "r²SCAN+rVV10", "starting_structure": "a calculated one from the Alexandria database"}, "values": {"mean_charges_e": {"Ag": 0.76, "In": 1.75, "Cl": -0.52}, "charges_of_unlike_sites_e": {"Cl1": -0.47, "Cl2": -0.58}, "mean_basin_volumes_Å3": {"Ag": 18.8, "In": 13.4, "Cl": 26.5}}, "ground_state": {"method": "r²SCAN+rVV10", "program": "our DFT code", "energy_above_hull_meV_per_atom": 27, "magnetic_order": "none"}, "notes_on_the_results": {"notes": ["The remaining notes are on the crystal's structure and ground state.", "The crystal's relaxation moved far from the starting structure.", "The crystal's strongest bonds, judged by their lengths, formed layers before its relaxation, and now form a three-dimensional network.", "By the formula's charges, there are holes on its Ag or its anions, which r²SCAN+rVV10 may spread too far. So the real crystal may have moments or a gap, as most other salts with such holes do in our calculations."]}, "run_times": {"this_property": ["Our DFT code, r²SCAN+rVV10 single point with Bader charges (19 atoms, 196 k-points): 18 s on 16 vCPUs (Intel Xeon)."]}}